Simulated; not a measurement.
{"formula": "CaYCuSe3", "space_group": "P2_1/m", "property": "elastic stiffness", "method": {"name": "r²SCAN, from the stresses under strains of about 1% with the atoms relaxed, at 0 K", "program": "dft", "known_error": "In our tests of r²SCAN on semiconductors and insulators without moments, the bulk modulus was typically 6% from the measured one (167 crystals), and the shear modulus 4%, mostly too high (57)."}, "notes": ["The constants are the independent ones, in Voigt's notation, with x along a and y in the plane of a and b.", "The first three moduli are a polycrystal's, as Hill's means of Reuss's and Voigt's bounds, and they give the sound speeds and the Debye temperature. The hydrostatic bulk modulus is a single crystal's, in the limit of zero pressure. The minimum conductivity is Cahill's estimate of what vibrations alone would carry in the same solid fully disordered, at high temperature, and isn't the crystal's.", "An elastically stable crystal can still have unstable vibrations.", "The remaining notes are on the crystal's structure and ground state.", "r²SCAN puts Cu's and Ag's filled d levels too high, so such a compound's gap is typically 0.6 to 1.1 eV too narrow, and can close."], "caution": "The crystal's structure or ground state is in some doubt; see the notes after the results.", "structure": {"cell": {"a": 8.256, "b": 3.987, "c": 8.957, "beta": 102.48}, "sites": [["Ca", "2e", 0.1859, 0.25, 0.2442], ["Y", "2e", 0.6741, 0.25, 0.1715], ["Cu", "2e", 0.0792, 0.25, 0.5801], ["Se", "2e", 0.0904, 0.25, 0.8587], ["Se", "2e", 0.5759, 0.25, 0.8383], ["Se", "2e", 0.7695, 0.25, 0.4923]], "relaxed_in": "r²SCAN", "starting_structure": "a calculated one from the Alexandria database"}, "values": {"bulk_modulus_GPa": 53.4, "shear_modulus_GPa": 24.9, "young_modulus_GPa": 64.6, "poisson_ratio": 0.3, "elastically_stable": true, "elastic_constants_GPa": {"C11": 74.3, "C12": 28.9, "C13": 50.2, "C22": 123, "C23": 31.1, "C33": 67.6, "C44": 23.4, "C55": 28.2, "C66": 38.4, "C15": -3.0, "C25": -1.8, "C35": 4.5, "C46": 2.2}, "density_g_per_cm3": 4.95, "hydrostatic_bulk_modulus_GPa": 52.9, "bulk_modulus_bounds_GPa": [52.9, 54.0], "shear_modulus_bounds_GPa": [21.4, 28.3], "universal_anisotropy_index": 1.6, "bulk_over_shear_modulus": 2.15, "young_moduli_along_x_y_z_GPa": [35.4, 108, 30.9], "linear_compressibilities_along_x_y_z_per_TPa": [6.17, 4.61, 8.11], "longitudinal_sound_speed_km_per_s": 4.18, "transverse_sound_speed_km_per_s": 2.24, "mean_sound_speed_km_per_s": 2.5, "debye_temperature_K": 258, "minimum_lattice_thermal_conductivity_W_per_m_K": 0.58}, "ground_state": {"method": "r²SCAN", "program": "dft", "energy_above_hull_meV_per_atom": 6, "magnetic_order": "none"}, "notes_on_the_results": {"notes": ["The remaining notes are on the crystal's structure and ground state.", "The crystal lies 6 meV per atom above another structure of this formula, one from OQMD in space group Pnma."]}, "run_times": {"this_property": ["r²SCAN relaxation in a fixed cell for the elastic constants, 9 runs (12 atoms, 180 k-points): from 21 s (3 steps) to 47 s (4 steps) on 16 vCPUs (AMD EPYC), summing to 5.5 min.", "r²SCAN single point for the elastic constants (12 atoms, 180 k-points): 10 s on 16 vCPUs (AMD EPYC).", "Together these used 90 vCPU-minutes."]}}